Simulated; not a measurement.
{"formula": "Cs2RbScF6", "space_group": "I4/m", "property": "orbital make-up of the electronic states", "method": {"name": "r²SCAN, with Löwdin's projections of the states", "program": "our DFT code", "known_error": "In our tests on 61 crystals, our DFT code and VASP agreed within 0.05 eV on a centre and 1 point on a share nine times in ten, but another choice of orbitals often changes a share by 10 to 60% of itself, and typically moves a centre by 0.1 eV, or by 0.3 for an early metal's d and 0.7 for a metal's p."}, "notes": ["Our DFT code projects the states on free atoms' orbitals, made orthogonal by Löwdin's method, and our own script averages over energy, so counts and shares are approximate.", "A shell's centre is the mean energy of the middle 80% of its filled states, over all its element's atoms, and its marks are the means around their 10% and 90% points. Its count includes its share of the bonds, so a formally empty shell has one too.", "What a shell has below the lowest energy that is counted, as in the 2s bands of N, O and F, is left out, so its count can be short.", "Energies are from the valence-band top, and states are counted down to −12 eV, or −17 for Cs 5p and Rb 4p. A shell may have gaps between its marks, so its centre is a mean and needn't be a level. Weight in a distant band can pull a mark far out, and the centre too.", "The shares of the highest filled and the lowest empty state are means over any states that are degenerate with them. Those within 0.3 eV can differ, since a flatter band nearby can outweigh that state.", "The empty d shell of Cs isn't projected on, so the other atoms' shares take in part of that weight.", "The d shell of Sc is wide enough to take in part of the neighbours' states, so its weight in the filled states can be too high.", "These states are calculated without spin–orbit coupling, which would split Cs 5p and Rb 4p.", "The remaining notes are on the crystal's structure and ground state.", "The gap of a halide in r²SCAN is typically 25 to 35% too narrow, by our tests."], "caution": "Some of these results are doubtful; see the notes after them.", "values": {"filled_shells": {"Cs 5p": {"electrons_per_atom": 5.9, "centre_eV": -4.55, "lower_mark_eV": -4.7, "upper_mark_eV": -4.0}, "Rb 4p": {"electrons_per_atom": 6.0, "centre_eV": -6.6, "lower_mark_eV": -6.6, "upper_mark_eV": -5.9}, "Sc 3d": {"electrons_per_atom": 1.0, "centre_eV": -1.36, "lower_mark_eV": -2.1, "upper_mark_eV": -1.1}, "F 2p": {"electrons_per_atom": 5.7, "centre_eV": -0.72, "lower_mark_eV": -1.5, "upper_mark_eV": -0.1}}, "shares_within_0.3_eV_of_the_valence_band_top_percent": {"F 2p": 97, "the rest": 3}, "shares_within_0.3_eV_of_the_conduction_band_bottom_percent": {"Sc 3d": 34, "F 2p": 4, "the rest": 62}, "shares_of_the_highest_filled_state_percent": {"F 2p": 98, "the rest": 2}, "shares_of_the_lowest_empty_state_percent": {"the rest": 100}}, "structure": {"cell": {"a": 6.595, "c": 9.444}, "sites": [["Cs", "4d", 0, 0.5, 0.25], ["Rb", "2a", 0, 0, 0], ["Sc", "2b", 0, 0, 0.5], ["F", "4e", 0, 0, 0.2857], ["F", "8h", 0.2501, 0.3228, 0]], "relaxed_in": "r²SCAN", "starting_structure": "a calculated one from the Alexandria database"}, "ground_state": {"method": "r²SCAN", "program": "our DFT code", "energy_above_hull_meV_per_atom": 0, "magnetic_order": "none"}, "notes_on_the_results": {"notes": ["The highest energy at which Cs 5p holds most of the states is −4.32 eV, and the next band begins 2.60 eV above that. The highest energy at which Rb 4p holds most of the states is −6.52 eV, and the next band begins 1.65 eV above that.", "The rest of the states lies in shells that aren't named, such as most elements' outer s, or in no orbital, as between the atoms. At the conduction-band bottom it is so large that the named shells are a poor description. Most metals' empty p shells aren't projected on, so their neighbours' counts and shares take in part of that weight."]}, "run_times": {"this_property": ["Our DFT code, r²SCAN single point with density of states (10 atoms, 6×6×6 k-mesh, 12×12×12 k-mesh for the density of states): 16 s on 16 vCPUs (Intel Xeon)."]}}